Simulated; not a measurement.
{"formula": "CsMg4Pb2", "space_group": "R-3m", "property": "plasma frequency and Fermi velocity", "method": {"name": "r²SCAN", "program": "The DFT code and BoltzTraP2 26.3.1", "known_error": "In our tests on 28 metals, its plasma frequencies missed the measured ones by 13% in the median and were mostly too high, most of all in the magnets Fe and FeSn, at 1.7 and 2.6 times the measured."}, "notes": ["BoltzTraP2 interpolated the bands from 256 irreducible k-points. The sums over the Fermi surface are at 300 K, without spin–orbit coupling. The plasma frequency is Drude's, unscreened. All electrons are taken to have one mean free path λ, which isn't calculated. Correlations that make electrons heavier are left out."], "values": {"plasma_frequency_eV": 2.69, "rms_fermi_velocity_1e5_m_per_s": 5.35, "resistivity_times_mean_free_path_1e-16_ohm_m2": 39.7, "lowest_plasma_frequency_eV": 0.7, "highest_plasma_frequency_eV": 3.26, "resistivity_times_mean_free_path_along_best_axis_1e-16_ohm_m2": 27.5, "resistivity_times_mean_free_path_along_worst_axis_1e-16_ohm_m2": 360}, "structure": {"cell": {"a": 5.016, "c": 30.781}, "sites": [["Cs", "3a", 0, 0, 0], ["Mg", "6c", 0, 0, 0.1441], ["Mg", "6c", 0, 0, 0.4479], ["Pb", "6c", 0, 0, 0.2418]], "relaxed_in": "r²SCAN", "starting_structure": "a calculated one from the Alexandria database"}, "ground_state": {"method": "r²SCAN", "program": "dft", "energy_above_hull_meV_per_atom": 19, "magnetic_order": "none"}, "notes_on_the_results": {"notes": ["The plasma frequency is 3.26 eV in the ab plane and 0.70 along c, with a root mean square of 2.69. On their own k-mesh, these sums have 0.31 states per eV and atom at the Fermi level.", "The resistivity times λ is 27.5 × 10⁻¹⁶ Ω m² in the ab plane and 360 along c, with a harmonic mean of 39.7."]}, "run_times": {"this_property": ["r²SCAN single point with band energies (7 atoms, 256 k-points, bands at 48 k-points): 18 s on 4 vCPUs (Intel Xeon).", "r²SCAN single point with band energies, 4 runs (7 atoms, 256 k-points): from 9 s (bands at 320 k-points) to 17 s (bands at 132 k-points) on 16 vCPUs (Intel Xeon), summing to 49 s.", "BoltzTraP2, band interpolation and Boltzmann transport, 3 runs (7 atoms, 4 bands): from 3 s (48 irreducible k-points) to 5 s (256 irreducible k-points) on 4 vCPUs (Intel Xeon), summing to 12 s.", "Together these used 15 vCPU-minutes."]}}